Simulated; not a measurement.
{"formula": "Y2TeSe2", "space_group": "Immm", "property": "point defect", "of": {"defect": "Dy on Y's site"}, "method": {"name": "r²SCAN+rVV10 supercell at one k-point, searched from several starting structures in PBEsol, corrected for its size, and set against HSE06's band edges, with the 4f electrons of Dy held in the core, as many as Dy³⁺ has", "program": "VASP 6.6.1, with our DFT code for the band edges and the permittivity, and pydefect 0.10.1 for the correction", "known_error": "This sort of defect wasn't checked systematically, but donors' levels deeper than 0.1 eV were 0.4 eV from measured ones on average, and anion vacancies' 0.6 eV; any level at which the 4f shell of Dy gains or loses an electron is missing, and so is any charge that needs one, and localised holes were up to 0.8 eV too deep; formation energies were 0.5 eV off for Schottky and Frenkel pairs, nearly all in halides, and a like calculation of neutral oxygen vacancies was 0.8 eV off."}, "notes": ["Charges from +2 to −2 were calculated, in a supercell of 50 atoms whose images lie 12.0 Å apart. There, at one mean-value k-point, away from Γ, VASP relaxed 16 defect structures with PBEsol, and then, with r²SCAN+rVV10, the best at each charge that the defect held. A relaxation stops, often at its first step in the second functional, once it is predicted to gain under 4 meV more in the first or 8 meV in the second, and that gain is counted. One that runs out of steps may have up to 50 meV left. The size correction (after Kumagai and Oba) uses a static permittivity of 11.9 to 16.4 by axis.", "The 4f electrons of Dy are held in the core, so any band edge, level or trapping that they would bring is left out.", "The remaining notes are on the crystal's structure and ground state.", "The gap in r²SCAN+rVV10 is typically 20 to 30% too narrow, by our tests.", "With spin–orbit coupling a gap in r²SCAN+rVV10 is usually too narrow, so it needn't be nearer the real one than the gap without."], "caution": "Some of these results are doubtful; see the notes after them.", "structure": {"cell": {"a": 4.225, "b": 5.631, "c": 13.301}, "sites": [["Y", "4i", 0, 0, 0.1658], ["Te", "2b", 0, 0.5, 0.5], ["Se", "4j", 0.5, 0, 0.3096]], "relaxed_in": "r²SCAN+rVV10", "starting_structure": "a calculated one, made by putting other elements into a structure from the Materials Project or the Crystallography Open Database and relaxing it with the learned potential PET-OMat"}, "values": {"host_band_gap_eV": 2.14, "stable_charges": [1, 0], "transition_levels": [{"charges": "+1/0", "above_valence_band_eV": 0.03, "below_conduction_band_eV": 2.1, "kind": "hole localised at the defect"}], "formation_energy_with_fermi_level_at_valence_band_top_eV": {"+1": 0.04, "0": 0.07}, "formation_energy_with_fermi_level_in_mid_gap_eV": 0.07, "growth_for_these_energies": {"favours_the_defect": "most", "chemical_potentials_from_elements_at_0_K_eV": {"Dy": -2.01, "Y": -1.99}, "in_equilibrium_with": ["the phases into which the crystal would decompose, in its place", "solid Y₂Se₃ from the Materials Project", "solid Dy₂Se₃ from the Materials Project"]}, "unpaired_electrons_outside_4f_shells": {"+1": 1, "0": 0}}, "ground_state": {"method": "r²SCAN+rVV10", "program": "our DFT code", "energy_above_hull_meV_per_atom": 14, "magnetic_order": "none"}, "notes_on_the_results": {"notes": ["Aligned by the mean electrostatic potential, HSE06's valence-band top lies 0.25 eV below r²SCAN+rVV10's, and its conduction-band bottom 0.15 eV above r²SCAN+rVV10's, whose gap is 1.74 eV with the supercell's settings. These values leave out spin–orbit coupling, which narrows the ground state's gap by 0.15 eV. Unless it is said below, a deep level stays put while those edges move, so its depth changes by that edge's shift.", "At the level (+1/0) the hole is localised on a single Te (one with 4 Y neighbours). Its energy is taken from the orbital that it empties, in the distorted cell with that orbital filled, since r²SCAN would spread it out, and moves with the valence-band top from r²SCAN to HSE06.", "At a charge of 0, it has 4 Se at 2.84 Å and 2 Te at 3.06 Å, where Y had 4 Se at 2.84 Å and 2 Te at 3.05 Å. At a charge of +1 the defect has the localised hole. 66% of its orbital is on one Te. The Te's 4 bonds to Y, of 3.06 Å, lengthen by 0.13 Å.", "These energies put the crystal 14 meV per atom above its competing phases of other formulas, which is within the functional's error, so it is taken as level with them, which narrows the chemical potentials' range or fixes them.", "These further numbers aren't settled. The distortion that traps the hole costs 0.40 eV, so that its light would peak at 1.71 eV.", "With the Fermi level at the valence-band top, the formation energy is 1.37 eV at a charge of +2. By these runs that charge is never stable, and in a larger cell the defect may not keep it.", "The level (+1/0) lies so near the valence-band top that the charge +1 may not be stable. An electron that might trap itself beside it wasn't sought. Only the nearest neighbours are listed, so longer bonds may be left out."]}, "run_times": {"this_property": ["Our DFT code, r²SCAN single point, 2 runs (5 atoms): 6 s (64 k-points) and 6 s (240 k-points) on 4 vCPUs.", "Our DFT code, r²SCAN single point with band energies, 2 runs (5 atoms, 64 k-points): 5 s (bands at 9 k-points) and 10 s (bands at 78 k-points) on 4 vCPUs.", "Our DFT code, HSE06 single point with band energies (5 atoms, 72 k-points, bands at 5 k-points): 83 s on 16 vCPUs (Intel Xeon).", "Our DFT code, r²SCAN single point with band energies (5 atoms, 135 k-points, bands at 4 k-points): 10 s on 4 vCPUs (Intel Xeon).", "Our DFT code, r²SCAN DFPT Γ-point phonons, permittivity and Born charges with their ground state (5 atoms, 96 k-points, further k-points of its own for the field's response): 27 s on 16 vCPUs (Intel Xeon).", "pydefect, finite-size charge corrections, 18 runs: 2 to 3 s each on 4 vCPUs (AMD EPYC), summing to 45 s.", "Its runs, timed or not, include those on the perfect crystal, and any on an element, but not those behind its hull of competing phases."]}}